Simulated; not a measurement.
{"material": "amorphous Ta₉₀Nb₁₀ oxide", "family": "optical oxide films and glasses", "design": {"base": "Ta", "second": "Nb", "second_percent": 10, "third": null, "third_percent": 0, "fourth": null, "fourth_percent": 0}, "nominal_atomic_percent": {"Nb": 2.86, "O": 71.43, "Ta": 25.71}, "method": "One cell of this glass, which learned potentials quenched from the melt and DFT then relaxed. One cell's values scatter about the glass's. Springs kept the hot anions from pairing. So fast a quench leaves more disorder than a real glass has, and the composition may really crystallise or unmix. VASP then calculated the cells in r²SCAN+rVV10 at one k-point, without spin. A cell counts as relaxed if no force is over 0.15 eV/Å. A learned potential proposes how the ions follow a strain or a field, and directions in which it slides are pinned. That can leave one cell's modulus a fifth too high. The moduli are Voigt's averages, an upper bound. Neighbours are counted within 1.32 times the cation's usual distance to its three nearest anions, and their means are over the cations. The mean bond length averages each kind of bond's median. The formation energy is from the elements' crystals and molecules, whose runs had their own cutoff and k-meshes, with no correction. The electrons' responses are plain r²SCAN's. The spectrum is of independent electrons on a finer mesh, with the empty bands raised by HSE06's shift. Tauc's line is fitted where α is 30,000 to 200,000 per cm, and no gap is given where it ends well below the cells' lowest transitions. The index is at 633 nm, from ε∞ in a finite field, with that spectrum's dispersion.", "check_against_measurements": {"summary": "Against measurements on dense films and bulk glasses of oxides and oxynitrides, this method's mean error, and its root-mean-square error in a change, were: density 1% low and 5% (45 cases); Young's modulus 18% low and 21% (29 cases); index 1% high and 3% (34 cases); dielectric constant κ 3% low and 37% (76 cases); Tauc gap 13% low and 23% (31 cases, and 1 with no value). Over amorphous materials of all sorts, they were 1% high and 2% for 50 bond lengths, and 1% high and 13% for 53 coordination numbers. No formation energy or thermal conductivity was compared.", "properties": {"density": {"bar": "met", "least_change_taken_as_resolved": "12%"}, "Young's modulus": {"bar": "missed, with an error in a change of 21% (23% among films), against a bar of 11% and 64% for predicting no change", "least_change_taken_as_resolved": "26%"}, "refractive index": {"bar": "missed, with an error in a change of 4.1% among films, against a bar of 3.5% and 19% for predicting no change", "least_change_taken_as_resolved": "7%"}, "dielectric constant κ": {"bar": "missed, with an error in a change of 37% (45% among films), against a bar of 15% and 90% for predicting no change", "least_change_taken_as_resolved": "57%"}, "Tauc gap": {"bar": "missed, with an error in a change of 23%, against a bar of 9% and 39% for predicting no change", "least_change_taken_as_resolved": "26%"}, "mean bond length": {"bar": "missed, with an error in a change of 2.7% among films, against a bar of 2% and 22% for predicting no change", "least_change_taken_as_resolved": "4%"}, "mean coordination number": {"bar": "missed, with an error in a change of 13% (15% among films), against a bar of 10% and 69% for predicting no change", "least_change_taken_as_resolved": "17%"}}}, "atoms_in_the_cell": {"Nb": 3, "O": 70, "Ta": 25}, "density_g_per_cm3": 7.551, "youngs_modulus_gpa": 106.017, "mean_coordination": 5.821, "mean_bond_length_angstrom": 1.976, "formation_energy_ev_per_atom": -3.02, "bulk_modulus_gpa": 84.014, "shear_modulus_gpa": 41.102, "failures": [], "structure_from_the_learned_potential": {"cubic_cell_side_angstrom": 11.011, "positions_angstrom": {"Nb": [[9.653, 5.053, 3.43], [9.298, 9.068, 7.12], [2.652, 2.536, 0.802]], "O": [[3.778, 8.788, 5.786], [3.402, 10.18, 8.073], [10.436, 3.956, 9.689], [1.039, 8.606, 3.562], [8.208, 9.037, 8.66], [3.489, 0.163, 3.824], [3.824, 1.07, 1.079], [10.297, 2.267, 7.529], [1.382, 1.313, 8.492], [8.863, 3.587, 2.49], [7.547, 2.837, 8.522], [2.776, 0.909, 6.345], [5.005, 5.33, 4.988], [10.251, 7.492, 7.986], [5.437, 10.852, 5.727], [10.385, 6.184, 4.907], [6.438, 6.426, 1.635], [2.122, 6.338, 4.258], [6.835, 2.305, 0.178], [5.979, 3.922, 2.098], [1.172, 5.514, 8.38], [9.138, 6.262, 2.093], [0.172, 6.713, 10.539], [3.799, 3.05, 4.749], [1.023, 1.788, 0.301], [1.011, 2.487, 5.451], [3.027, 3.93, 7.098], [9.854, 1.022, 10.152], [8.39, 7.568, 6.195], [6.852, 4.162, 6.333], [6.268, 4.934, 10.421], [4.067, 9.015, 2.548], [8.783, 6.09, 10.194], [2.126, 3.442, 9.896], [10.585, 10.326, 1.897], [5.058, 4.342, 8.366], [4.437, 3.285, 0.004], [0.417, 4.971, 2.717], [9.037, 10.841, 4.008], [7.972, 1.573, 6.0], [4.762, 1.671, 9.017], [7.648, 5.807, 4.174], [5.674, 7.88, 4.278], [1.598, 7.832, 6.668], [1.787, 7.295, 1.331], [10.328, 8.842, 5.237], [0.875, 0.227, 4.658], [10.637, 10.553, 7.099], [6.067, 10.666, 8.206], [9.13, 4.047, 5.251], [2.173, 9.794, 0.532], [6.759, 6.273, 7.62], [2.094, 2.321, 2.64], [4.165, 6.061, 2.441], [10.69, 9.524, 10.396], [8.608, 0.988, 1.568], [7.959, 10.018, 6.205], [5.084, 8.258, 8.541], [5.017, 9.721, 10.85], [3.901, 5.817, 10.249], [2.845, 4.436, 1.362], [6.868, 1.724, 3.612], [6.312, 10.183, 3.513], [6.579, 7.528, 10.278], [8.639, 8.68, 0.85], [9.189, 5.028, 7.545], [7.546, 10.581, 10.652], [5.3, 2.158, 6.586], [2.131, 8.216, 9.241], [3.804, 6.423, 7.798]], "Ta": [[10.773, 10.087, 3.749], [7.463, 2.433, 2.025], [6.541, 9.452, 9.523], [0.757, 7.474, 5.068], [10.339, 5.9, 9.015], [4.627, 9.674, 4.322], [0.761, 1.056, 6.73], [7.347, 0.14, 4.788], [3.834, 10.192, 1.13], [5.533, 6.348, 8.974], [0.155, 2.259, 9.636], [2.109, 5.898, 2.435], [8.6, 3.013, 6.877], [2.519, 1.774, 4.415], [5.842, 6.252, 3.589], [3.261, 8.347, 7.602], [9.315, 10.627, 0.389], [4.909, 4.939, 0.891], [2.823, 4.801, 8.753], [8.04, 6.974, 0.63], [1.077, 8.355, 10.727], [4.562, 0.561, 7.423], [8.056, 5.782, 6.168], [4.802, 3.893, 6.269], [6.021, 2.961, 9.638]]}}, "structure_relaxed_by_dft": {"cubic_cell_side_angstrom": 10.92, "positions_angstrom": {"Nb": [[9.581, 4.882, 3.472], [9.041, 9.098, 7.038], [2.62, 2.525, 0.765]], "O": [[3.666, 8.654, 5.766], [3.346, 10.123, 8.027], [10.387, 3.937, 9.658], [0.936, 8.425, 3.605], [8.141, 8.981, 8.689], [3.447, 0.072, 3.538], [3.822, 1.129, 1.049], [10.265, 2.243, 7.454], [1.451, 1.258, 8.38], [8.727, 3.727, 2.204], [7.461, 2.673, 8.393], [2.812, 0.825, 6.185], [5.013, 5.269, 4.954], [9.69, 7.089, 7.553], [5.372, 10.695, 5.637], [10.133, 6.146, 5.066], [6.428, 6.391, 1.648], [2.075, 6.279, 4.398], [6.748, 2.244, 0.161], [5.902, 3.918, 2.11], [1.156, 5.518, 8.295], [9.143, 6.339, 2.141], [0.042, 6.878, 10.268], [3.843, 2.963, 4.658], [1.036, 1.679, 0.239], [1.077, 2.472, 5.369], [3.064, 3.854, 7.014], [9.73, 1.068, 9.994], [7.966, 7.791, 5.927], [7.012, 4.223, 6.231], [6.23, 4.869, 10.341], [3.858, 8.699, 2.626], [8.668, 5.908, 10.13], [2.095, 3.441, 9.789], [10.523, 10.146, 1.849], [5.125, 4.332, 8.225], [4.385, 3.3, 10.893], [0.463, 4.897, 2.829], [8.773, 10.433, 3.887], [8.094, 1.582, 5.664], [4.632, 1.74, 8.868], [7.686, 5.738, 4.233], [5.723, 7.813, 4.286], [1.465, 7.858, 6.808], [1.646, 7.194, 1.351], [10.2, 8.764, 5.292], [0.791, 0.219, 4.582], [10.514, 10.47, 7.065], [5.959, 10.57, 8.229], [9.301, 3.779, 4.95], [2.214, 9.783, 0.675], [6.947, 6.259, 7.703], [2.032, 2.324, 2.588], [4.154, 6.036, 2.499], [10.683, 9.601, 10.238], [8.657, 1.051, 1.588], [7.821, 10.21, 6.318], [5.053, 8.211, 8.515], [5.034, 9.655, 0.082], [3.884, 5.779, 10.14], [2.818, 4.443, 1.39], [6.745, 1.726, 3.528], [6.103, 10.14, 3.322], [6.518, 7.456, 10.247], [8.584, 8.658, 0.738], [9.276, 4.735, 7.408], [7.467, 10.632, 10.601], [5.442, 2.109, 6.468], [2.243, 8.141, 9.335], [3.826, 6.365, 7.696]], "Ta": [[10.624, 9.919, 3.706], [7.405, 2.434, 1.943], [6.458, 9.385, 9.598], [0.673, 7.37, 5.203], [10.188, 5.752, 8.943], [4.537, 9.444, 4.273], [0.734, 1.032, 6.65], [7.177, 0.161, 4.646], [3.835, 10.155, 1.396], [5.556, 6.308, 8.907], [0.189, 2.215, 9.49], [2.112, 5.887, 2.536], [8.475, 2.985, 6.759], [2.512, 1.723, 4.322], [5.917, 6.175, 3.581], [3.218, 8.285, 7.627], [9.255, 10.585, 0.353], [4.838, 4.938, 0.909], [2.812, 4.796, 8.641], [8.08, 6.897, 0.693], [1.087, 8.395, 10.733], [4.533, 0.553, 7.335], [8.257, 6.006, 6.237], [4.831, 3.825, 6.181], [5.955, 2.951, 9.529]]}}, "run_times": ["melt and quench on the learned potential PET-MAD-S 1.6 (with VASP's single points, to correct its pressure), 6 runs (98 atoms): 4,353 to 10,570 s each on 4 vCPUs (AMD EPYC, Intel Xeon).", "r²SCAN+rVV10 relaxation in VASP, 6 runs (98 atoms): 650 to 1,570 s each on 16 vCPUs (AMD EPYC, Intel Xeon).", "r²SCAN response to a field in VASP, 4 runs (98 atoms): 1,392 to 4,024 s each on 16 vCPUs (AMD EPYC, Intel Xeon).", "r²SCAN+rVV10 force constants in VASP, 4 runs (98 atoms): 490 to 1,054 s each on 16 vCPUs (AMD EPYC, Intel Xeon).", "r²SCAN+rVV10 elastic constants in VASP, 6 runs (98 atoms): 832 to 1,708 s each on 16 vCPUs (AMD EPYC, Intel Xeon).", "HSE06 levels in VASP, 4 runs (98 atoms): 247 to 406 s each on 16 vCPUs (AMD EPYC, Intel Xeon).", "r²SCAN optical spectrum in VASP, 4 runs (98 atoms): 523 to 1,354 s each on 16 vCPUs (AMD EPYC, Intel Xeon)."]}